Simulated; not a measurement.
{"formula": "Ba2TaMoN5", "space_group": "Cmc2_1", "property": "refractive index and optical absorption", "method": {"name": "r²SCAN by independent particles, moved to HSE06's gap, without excitons, local fields, phonons or spin–orbit coupling", "program": "dft", "known_error": "In our tests on 54 crystals with direct gaps over 1.2 eV, it missed the refractive index measured below the gap by 3% on average, while Abbe numbers were about a quarter too high, and absorption near the edge was often only half the measured."}, "notes": ["The onsets share the error of HSE06's gap. In our tests on 150 semiconductors to which it gave 1 to 4 eV, HSE06 missed the measured gap by 0.3 eV on average, and was up to about 1 eV too narrow in ionic ones.", "Coordinates of k are in the reciprocal axes of the conventional cell.", "The remaining notes are on the crystal's structure and ground state.", "The gap in r²SCAN is typically 20 to 30% too narrow, by our tests."], "caution": "Some of these results are doubtful; see the notes after them.", "values": {"refractive_index_at_long_wavelengths": 2.57, "electronic_permittivity": 6.59, "refractive_index_at_589_nm": 2.75, "refractive_index_at_589_nm_by_polarisation": {"along a": 2.93, "along b": 2.78, "along c": 2.53}, "birefringence_at_long_wavelengths": 0.278, "birefringence_at_589_nm": 0.391, "abbe_number": null, "onset_of_direct_absorption_at_1_per_μm_eV": 2.66, "onset_above_band_gap_eV": 0.28, "onset_of_direct_absorption_at_10_per_μm_eV": 3.27, "direct_absorption_at_589_nm_per_μm": 0, "efficiency_of_an_ideal_solar_cell_0.5_μm_thick_by_direct_absorption_percent": 8.2}, "structure": {"cell": {"a": 3.35, "b": 15.751, "c": 11.41}, "sites": [["Ba", "4a", 0, 0.1168, 0], ["Ba", "4a", 0, 0.1358, 0.3551], ["Ta", "4a", 0, 0.2138, 0.6427], ["Mo", "4a", 0, 0.4417, 0.2312], ["N", "4a", 0, 0.0382, 0.6513], ["N", "4a", 0, 0.2932, 0.0395], ["N", "4a", 0, 0.3274, 0.2765], ["N", "4a", 0, 0.3282, 0.6722], ["N", "4a", 0, 0.4968, 0.3649]], "relaxed_in": "r²SCAN", "starting_structure": "a calculated one from the Alexandria database"}, "ground_state": {"method": "r²SCAN", "program": "dft", "energy_above_hull_meV_per_atom": 60, "magnetic_order": "none"}, "notes_on_the_results": {"notes": ["Every transition is moved up by 0.66 eV, which makes the least direct gap 2.66 eV, as in HSE06. The band gap in HSE06 is 2.38 eV, and without phonons nothing is absorbed between the two.", "The transition across r²SCAN's least direct gap, at a point near k = (0.48, 0.61, 0), is weak: its Kane energy 2|p|²/m is 0.09 eV, as a mean over polarisations (0.15 along a, 0.12 along b and 0.00 along c). The first transition at that point whose mean Kane energy is 1 eV or more lies 1.08 eV higher.", "Some polarisation reaches 1 per μm at 2.66 eV, and at 2.88 eV all of them do, a spread of 0.22 eV. By axis, it is first reached at 2.66 eV along a, 2.66 eV along b and 2.88 eV along c.", "Up to 10 eV, the mean ε₂, smoothed by 0.1 eV, has peaks of 6.3 at 4.2 eV, 8.9 at 5.9 eV and 7.4 at 6.9 eV.", "The mean index rises by 0.2128 from 656 to 486 nm, for an Abbe number of 8.2, which doesn't count, since the crystal absorbs at or near those wavelengths.", "Sunlight (AM1.5G) offers 7.7 mA/cm² above the band gap of 2.38 eV, of which a film 500 nm thick on a mirror, with no reflection at its front, absorbs 4.3 by direct transitions. With only the radiative loss of a perfect absorber with that gap, a film's efficiency would be 8.2%.", "Spin–orbit coupling, which is left out, narrows the least direct gap by 0.05 eV, and may move the onsets by as much."]}, "run_times": {"this_property": ["HSE06 single point with band energies (18 atoms, 40 k-points, bands at 8 k-points): 38 s on 16 vCPUs (AMD EPYC).", "r²SCAN single point with independent-particle optics (18 atoms, 81 k-points, 174 bands, k·p interpolation between the k-points): 1.8 min on 4 vCPUs (AMD EPYC).", "r²SCAN single point with independent-particle optics (18 atoms, 81 k-points, 1 k-point for the optics, 68 empty bands): 45 s on 4 vCPUs (AMD EPYC).", "Together these used 20 vCPU-minutes."]}}